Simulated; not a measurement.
{"formula": "ZrTi3Se8", "space_group": "R-3m", "property": "orbital make-up of the electronic states", "method": {"name": "r²SCAN+rVV10, with Löwdin's projections of the states", "program": "our DFT code", "known_error": "In our tests on 61 crystals, our DFT code and VASP agreed within 0.05 eV on a centre and 1 point on a share nine times in ten, but another choice of orbitals often changes a share by 10 to 60% of itself, and typically moves a centre by 0.1 eV, or by 0.3 for an early metal's d and 0.7 for a metal's p."}, "notes": ["Our DFT code projects the states on free atoms' orbitals, made orthogonal by Löwdin's method, and our own script averages over energy, so counts and shares are approximate.", "A shell's centre is the mean energy of the middle 80% of its filled states, over all its element's atoms, and its marks are the means around their 10% and 90% points. Its count includes its share of the bonds, so a formally empty shell has one too.", "Energies are from the Fermi level, and states are counted down to −17 eV. A shell may have gaps between its marks, so its centre is a mean and needn't be a level. Weight in a distant band can pull a mark far out, and the centre too.", "Densities of states are of both spins, and are converged to about 5%, except beside narrow peaks and in dips. Those at the Fermi level are averaged over about 0.1 eV, so beside a steep edge they take in its tail.", "The rest of the states lies in shells that aren't named, such as most elements' outer s, or in no orbital, as between the atoms. Most metals' empty p shells aren't projected on, so their neighbours' counts and shares take in part of that weight.", "These states are calculated without spin–orbit coupling, which would split Se 4p."], "caution": "The crystal's structure or ground state is in some doubt; see the notes after the results.", "structure": {"cell": {"a": 7.22, "c": 18.859}, "sites": [["Zr", "3a", 0, 0, 0], ["Ti", "9e", 0.5, 0, 0], ["Se", "6c", 0, 0, 0.2539], ["Se", "18h", 0.1605, 0.8395, 0.5848]], "relaxed_in": "r²SCAN+rVV10", "starting_structure": "a calculated one from the Alexandria database"}, "values": {"filled_shells": {"Zr 4d": {"electrons_per_atom": 2.7, "centre_eV": null, "lower_mark_eV": null, "upper_mark_eV": -1.7}, "Ti 3d": {"electrons_per_atom": 2.6, "centre_eV": -2.97, "lower_mark_eV": null, "upper_mark_eV": -1.5}, "Se 4p": {"electrons_per_atom": 4.5, "centre_eV": -2.89, "lower_mark_eV": -4.5, "upper_mark_eV": -1.2}}, "states_at_the_fermi_level_per_eV_per_atom": 0.094, "mean_states_per_eV_per_atom_in_ranges_from_the_fermi_level": {"−1.5 to 0 eV": 0.38, "−0.3 to 0 eV": 0.081, "0 to 0.3 eV": 0.26, "0 to 1.5 eV": 0.91}, "shares_at_the_fermi_level_percent": {"Ti 3d": 51, "Se 4p": 36, "Zr 4d": 8, "the rest": 4}, "states_at_the_fermi_level_per_eV_per_atom_of_its_element": {"Zr 4d": 0.096, "Ti 3d": 0.19, "Se 4p": 0.051}}, "ground_state": {"method": "r²SCAN+rVV10", "program": "our DFT code", "energy_above_hull_meV_per_atom": 26, "magnetic_order": "none"}, "notes_on_the_results": {"notes": ["Part of Zr 4d lies far down, among the s bands, which pull its lower mark down to −9.9 eV, and can pull its centre too, which comes out at −3.52 eV, so neither is given as a value.", "Part of Ti 3d lies far down, among the s bands, which pull its lower mark down to −7.0 eV, so that isn't given as a value.", "Within 1.5 eV of the Fermi level the density of states, per eV and atom and averaged over about 0.1 eV, is highest (1.97) at +1.40 eV. Within 1.5 eV of the Fermi level it is lowest (0.074) at −0.10 eV.", "The remaining notes are on the crystal's structure and ground state.", "The crystal's relaxation began in space group C2/m with 12 atoms in the primitive cell, and ended within 0.03 Å of the higher symmetry of space group R-3m.", "The ground state's bands, in r²SCAN+rVV10, touch or overlap only slightly, and that functional can close a real gap."]}, "run_times": {"this_property": ["Our DFT code, r²SCAN+rVV10 single point with density of states (12 atoms, 7×7×7 k-mesh, 13×13×13 k-mesh for the density of states): 66 s on 16 vCPUs (AMD EPYC)."]}}